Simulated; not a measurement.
{"formula": "Mg3PtAg2", "space_group": "P4/mmm", "property": "optical response and colour of a metal", "method": {"name": "r²SCAN", "program": "dft", "known_error": "In our tests on 21 metals, its reflectance near 633 nm missed the measured one by 4 percentage points in the median, but by 19 to 28 in copper, TiN and AuAl₂, and in an earlier test by 38 in VN."}, "notes": ["The spectrum is that of independent particles, without local fields or spin–orbit coupling. The free electrons' damping isn't calculated, but taken as 0.1 eV. The transitions between bands are smeared by 0.1 eV, and their lifetimes, which would smooth peaks and dips, are left out.", "A reflectance is a flat surface's at normal incidence, and the colour is that of its mirror reflection in daylight. They and ε are means over polarisations. The film is free-standing and has that mean ε, and the sunlight is AM1.5G. The sphere is far smaller than the wavelength, and a value for a range is a mean over photon energy. The dip is the lowest clear local minimum from 390 to 750 nm, and its place is only rough.", "r²SCAN puts the filled d bands of Ag too high, so any transitions from them begin too low, in a true metal by some tenths of an eV.", "The lowest plasmon is taken as the first energy at which ε₁ rises through zero with an ε₂ under 2, or under 5 if that zero is sharp. The strongest peak of energy loss can lie far higher."], "caution": "The crystal's structure or ground state is in some doubt; see the notes after the results.", "structure": {"cell": {"a": 3.206, "c": 10.016}, "sites": [["Mg", "1a", 0, 0, 0], ["Mg", "2g", 0, 0, 0.3489], ["Pt", "1d", 0.5, 0.5, 0.5], ["Ag", "2h", 0.5, 0.5, 0.1745]], "relaxed_in": "r²SCAN", "starting_structure": "a calculated one from the Alexandria database"}, "values": {"unscreened_plasma_energy_of_free_electrons_eV": 7.54, "least_unscreened_plasma_energy_over_polarisations_eV": 6.81, "polarisation_of_plasmon_and_onset": "across c", "lowest_plasmon_eV": 7.7, "interband_onset_eV": null, "reflectance_percent": {"450 nm": 74, "550 nm": 70, "633 nm": 77, "650 nm": 79}, "permittivity_at_633_nm": {"ε1": -15, "ε2": 9.9}, "dip_in_reflectance": {"wavelength_nm": 540, "reflectance_percent": 70}, "interband_ε2": {"0.5 eV": 70, "0.75 eV": 49, "1 eV": 23, "1.25 eV": 15, "1.5 eV": 12, "2 eV": 9.2, "3 eV": 5.1, "5 eV": 3.7}, "plasmonic_quality_−ε1/ε2_at_633_nm": 1.5, "colour_CIELAB": {"L*": 88, "a*": 3, "b*": -1, "C*": 3}, "sunlight_absorbed_by_an_opaque_piece_percent": 18, "daylight_through_a_10_nm_film_percent": 31, "width_of_hyperbolic_range_eV": 0.0, "absorption_of_a_small_sphere_in_water_um2_per_um3": {"400 to 700 nm": 18, "700 to 1350 nm": 2.1}, "mean_interband_ε2_from_800_to_2500_nm": 31}, "ground_state": {"method": "r²SCAN", "program": "dft", "energy_above_hull_meV_per_atom": 18, "magnetic_order": "none"}, "notes_on_the_results": {"notes": ["The free electrons' plasma energy is 7.54 eV (7.9 across c and 6.8 along c). The plasmon is given for light polarised across c, where the crystal conducts best. With the transitions between bands, the lowest plasmon lies at 7.70 eV, where that polarisation's ε₁ rises through zero and ε₂, with the free electrons' part, is 2.0. By axis, the lowest plasmons are: 7.70 eV across c and 7.30 eV along c.", "Up to 8 eV, the mean ε₂ of the transitions between bands has a local peak of 4.0 at 4.8 eV. For light polarised across c, the ε₂ of the transitions between bands is already over 1 at 0.3 eV, the lowest energy that is looked at, so no onset is given. A clear window, in which it stays under 1 just above the plasmon, is looked for only where the plasmon lies under 5 eV.", "At 633 nm, depending on the polarisation, it reflects 76% across c and 81% along c, a contrast of 6 points by the unrounded values.", "Between 0.5 and 5 eV, a small sphere of it in water absorbs with its most prominent peak at 3.96 eV, where its cross-section for each volume is 135 μm² per μm³ and ε is −3.2 + 3.0i for the polarisation that absorbs most. The sphere's plasmon needs ε₁ near −3.5 and a small ε₂.", "From 7.31 eV to 7.70 eV, ε₁ is negative for one polarisation and positive for another. But to count as hyperbolic it has to be larger in size than ε₂ in both, and no such range is 0.05 eV wide. Within that stretch it comes nearest at 7.41 eV, where ε is −0.11 + 2.1i across c and 0.09 + 1.8i along c.", "The remaining notes are on the crystal's structure and ground state.", "Another structure of this formula, one from Alexandria in space group P-3m1, lies 13 meV per atom below the crystal."]}, "run_times": {"this_property": ["r²SCAN single point with independent-particle optics (6 atoms, 588 k-points, 147-point k-mesh for the optics, 82 bands, k·p interpolation between the k-points): 33 s on 4 vCPUs (AMD EPYC)."]}}